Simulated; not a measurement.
{"formula": "Y6C2PSe3", "space_group": "C2/m", "property": "orbital make-up of the electronic states", "method": {"name": "r²SCAN, with Löwdin's projections of the states", "program": "our DFT code", "known_error": "In our tests on 61 crystals, our DFT code and VASP agreed within 0.05 eV on a centre and 1 point on a share nine times in ten, but another choice of orbitals often changes a share by 10 to 60% of itself, and typically moves a centre by 0.1 eV, or by 0.3 for an early metal's d and 0.7 for a metal's p."}, "notes": ["Our DFT code projects the states on free atoms' orbitals, made orthogonal by Löwdin's method, and our own script averages over energy, so counts and shares are approximate.", "A shell's centre is the mean energy of the middle 80% of its filled states, over all its element's atoms, and its marks are the means around their 10% and 90% points. Its count includes its share of the bonds, so a formally empty shell has one too.", "Energies are from the Fermi level, and states are counted down to −17 eV. A shell may have gaps between its marks, so its centre is a mean and needn't be a level. Weight in a distant band can pull a mark far out, and the centre too.", "Densities of states are of both spins, and are converged to about 5%, except beside narrow peaks and in dips. Those at the Fermi level are averaged over about 0.1 eV, so beside a steep edge they take in its tail.", "The rest of the states lies in shells that aren't named, such as most elements' outer s, or in no orbital, as between the atoms. Most metals' empty p shells aren't projected on, so their neighbours' counts and shares take in part of that weight.", "The d shell of Y is wide enough to take in part of the neighbours' states, so its weight in the filled states and at the Fermi level can be too high.", "These states are calculated without spin–orbit coupling, which would split Se 4p."], "values": {"filled_shells": {"Y 4d": {"electrons_per_atom": 1.9, "centre_eV": null, "lower_mark_eV": null, "upper_mark_eV": -1.2}, "C 2p": {"electrons_per_atom": 3.4, "centre_eV": -1.95, "lower_mark_eV": -2.8, "upper_mark_eV": -1.6}, "P 3p": {"electrons_per_atom": 4.0, "centre_eV": -3.11, "lower_mark_eV": -4.5, "upper_mark_eV": -2.2}, "Se 4p": {"electrons_per_atom": 4.7, "centre_eV": -4.21, "lower_mark_eV": -5.4, "upper_mark_eV": -2.7}}, "states_at_the_fermi_level_per_eV_per_atom": 0.18, "mean_states_per_eV_per_atom_in_ranges_from_the_fermi_level": {"−1.5 to 0 eV": 0.085, "−0.3 to 0 eV": 0.15, "0 to 0.3 eV": 0.25, "0 to 1.5 eV": 0.3}, "shares_at_the_fermi_level_percent": {"Y 4d": 84, "Se 4p": 5, "C 2p": 4, "P 3p": 2, "the rest": 4}, "states_at_the_fermi_level_per_eV_per_atom_of_its_element": {"Y 4d": 0.29, "C 2p": 0.047, "P 3p": 0.048, "Se 4p": 0.038}}, "structure": {"cell": {"a": 17.236, "b": 3.855, "c": 7.982, "beta": 105.36}, "sites": [["Y", "4i", 0.1675, 0, 0.1202], ["Y", "4i", 0.1783, 0, 0.5587], ["Y", "4i", 0.4825, 0, 0.7492], ["C", "4i", 0.3308, 0, 0.6634], ["P", "2a", 0, 0, 0], ["Se", "2c", 0, 0, 0.5], ["Se", "4i", 0.3372, 0, 0.1677]], "relaxed_in": "r²SCAN", "starting_structure": "a calculated one from the Alexandria database"}, "ground_state": {"method": "r²SCAN", "program": "our DFT code", "energy_above_hull_meV_per_atom": 4, "magnetic_order": "none"}, "notes_on_the_results": {"notes": ["Part of Y 4d lies far down, among the s bands, which pull its lower mark down to −9.9 eV, and can pull its centre too, which comes out at −3.53 eV, so neither is given as a value.", "Within 1.5 eV of the Fermi level the density of states, per eV and atom and averaged over about 0.1 eV, is highest (0.52) at the lower end of that range. Within 1.5 eV of the Fermi level it is lowest (0.003) at −1.00 eV."]}, "run_times": {"this_property": ["Our DFT code, r²SCAN single point with density of states (12 atoms, 500 k-points, 2,916-point k-mesh for the density of states): 97 s on 16 vCPUs (AMD EPYC)."]}}